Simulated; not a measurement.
{"formula": "HfTaTc2", "space_group": "Fm-3m", "property": "optical response and colour of a metal", "method": {"name": "r²SCAN", "program": "dft", "known_error": "In our tests on 21 metals, its reflectance near 633 nm missed the measured one by 4 percentage points in the median, but by 19 to 28 in copper, TiN and AuAl₂, and in an earlier test by 38 in VN."}, "notes": ["The spectrum is that of independent particles, without local fields or spin–orbit coupling. The free electrons' damping isn't calculated, but taken as 0.1 eV. The transitions between bands are smeared by 0.1 eV, and their lifetimes, which would smooth peaks and dips, are left out.", "A reflectance is a flat surface's at normal incidence, and the colour is that of its mirror reflection in daylight. They and ε are means over polarisations. The film is free-standing and has that mean ε, and the sunlight is AM1.5G. The sphere is far smaller than the wavelength, and a value for a range is a mean over photon energy.", "The lowest plasmon is taken as the first energy at which ε₁ rises through zero with an ε₂ under 2, or under 5 if that zero is sharp. The strongest peak of energy loss can lie far higher. Over 8 eV ε₁ often grazes zero, so the plasmon can be many eV wide, and another zero could have counted. Its energy hasn't been tested against measurement."], "values": {"unscreened_plasma_energy_of_free_electrons_eV": 6.55, "lowest_plasmon_eV": 15.38, "interband_onset_eV": null, "reflectance_percent": {"450 nm": 59, "550 nm": 52, "633 nm": 46, "650 nm": 43}, "permittivity_at_633_nm": {"ε1": 19, "ε2": 14}, "interband_ε2": {"0.5 eV": 14, "0.75 eV": 12, "1 eV": 29, "1.25 eV": 11, "1.5 eV": 9.0, "2 eV": 15, "3 eV": 27, "5 eV": 13}, "colour_CIELAB": {"L*": 77, "a*": -3, "b*": -6, "C*": 6}, "sunlight_absorbed_by_an_opaque_piece_percent": 43, "daylight_through_a_10_nm_film_percent": 17, "absorption_of_a_small_sphere_in_water_um2_per_um3": {"400 to 700 nm": 6.7, "700 to 1350 nm": 7.7}, "mean_interband_ε2_from_800_to_2500_nm": 16}, "structure": {"cell": {"a": 6.413}, "sites": [["Hf", "4a", 0, 0, 0], ["Ta", "4b", 0.5, 0.5, 0.5], ["Tc", "8c", 0.25, 0.25, 0.25]], "relaxed_in": "r²SCAN", "starting_structure": "a calculated one from the Materials Project"}, "ground_state": {"method": "r²SCAN", "program": "dft", "energy_above_hull_meV_per_atom": 6, "magnetic_order": "none"}, "notes_on_the_results": {"notes": ["The mean ε₁ first rises through zero at 1.50 eV, but with an ε₂ of 10 that is too damped to count as a plasmon. The lowest zero that is sharp, or has little loss, is the plasmon at 15.38 eV.", "Up to 8 eV, the mean ε₂ of the transitions between bands has local peaks of 29 at 1.0 eV and 33 at 2.7 eV. It is already over 1 at 0.3 eV, the lowest energy that is looked at, so no onset is given. A clear window, in which it stays under 1 just above the plasmon, is looked for only where the plasmon lies under 5 eV.", "Between 0.5 and 5 eV, a small sphere of it in water absorbs with its most prominent peak at 1.50 eV, where its cross-section for each volume is 14 μm² per μm³ and ε is −0.11 + 10i. By 5 eV that cross-section has risen further, to 38. The sphere's plasmon needs ε₁ near −3.5 and a small ε₂.", "The remaining notes are on the crystal's structure and ground state.", "The crystal lies 6 meV per atom above another structure of this formula, one from OQMD in space group P4/mmm."]}, "run_times": {"this_property": ["r²SCAN single point with independent-particle optics (4 atoms, 1,024 k-points, 76 bands, k·p interpolation between the k-points): 20 s on 4 vCPUs (Intel Xeon 6975P-C)."]}}